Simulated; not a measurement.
{"material": "amorphous SiO₂/largely crystalline HfO₂ with an oxide layer of 50% B and 50% Mg", "family": "dipole layers between amorphous silica and largely crystalline hafnia", "design": {"dopant": "Mg", "codopant": "B", "share": 50}, "added_cations_1e14_per_cm2": {"B": 3.63, "Mg": 3.63}, "method": "Learned potentials made this structure. NEP89 quenched the two films, and PET-MAD relaxed them, and then, with every mass set to 25 u, melted the middle of the stack at 5000 K, held it at 3200 K for 4.5 ps, cooled it to 1400 K in 9 ps and then to 100 K, and relaxed it. r²SCAN at 500 eV (PAW, Γ point, dipole correction) then relaxed it for up to 12 steps, towards 0.12 eV/Å. Atoms tagged 0 stayed where the potentials put them, and those tagged 2 moved as one body. The undoped stacks' and crystalline oxides' values were calculated beforehand in the DFT code, with the same PAW files. A threshold shift is the vacuum step of a blank, which is the same stack with a layer of HfO₂, less this stack's.", "check_against_measurements": "This method missed its check: for six elements, differences between mean shifts were 0.32 V off, where 0.25 was allowed and predicting no change gives 0.44. That supports a large change's direction, and not its size. The other quantities are unchecked.", "limits": "There is no silicon channel, gate metal or fixed charge, and the layer was put at the interface by hand. The potentials have no explicit long-range electrostatics. PET-MAD's energies favour large dipoles more than r²SCAN's do, so it probably exaggerates differences between layers. The slab's free faces can set its gap. The melt's height is fixed by an assumed volume for each oxide, which the added thickness mostly repeats.", "note": "This is one small glass. Its step scatters from glass to glass by 0.6 to 1.2 V, depending on the layer, so only the mean of many is a prediction. A state's shares are as the DFT code divides it among the atoms, and another division would give other shares.", "zero_of_the_shifts": "The blank only adds HfO₂ to HfO₂, which should shift nothing, yet its vacuum step lies 0.26 ± 0.05 V from that of the stack with no layer, for an unknown cause. So the zero of these shifts is unsure by about that much, and those from the blank were mostly more negative than the measured ones. This layer's mean shift is negative from the blank and positive from the stack with no layer, so the calculation doesn't show which way it moves a threshold.", "threshold_shift_of_all_cells_V": {"mean": -0.23, "standard_error": 0.079, "cells": 127, "mean_from_the_stack_with_no_layer": 0.039}, "r2SCAN": {"vacuum_step_hafnia_less_silica_eV": -2.446, "slab_gap_eV": 3.355, "highest_filled_state_shares": {"O": 0.94, "Si": 0.04, "Hf": 0.0, "B": 0.0, "Mg": 0.01}, "lowest_empty_state_shares": {"O": 0.4, "Si": 0.0, "Hf": 0.6, "B": 0.0, "Mg": 0.0}, "threshold_shift_V": 0.756, "largest_force_left_eV_per_angstrom": 0.064, "dopants": {"B": {"effective_coordination_number": 2.96, "oxygen_bond_angstrom": 1.375, "share_of_its_oxygens_on_Si": 0.0, "share_of_its_oxygens_on_Hf": 0.82}, "Mg": {"effective_coordination_number": 4.43, "oxygen_bond_angstrom": 2.004, "share_of_its_oxygens_on_Si": 0.12, "share_of_its_oxygens_on_Hf": 0.81}}, "Si_O_Si_bridges": 46, "oxygens_on_one_Si": 4, "O_O_bonds": 0}, "structure_from_the_learned_potentials": {"cell_angstrom": [10.5, 10.5, 28.0], "elements": "O O O O O O O O O Si O O Si Si O Si Si Si O O O O O O O Si O O O O O Si O O O O O O O O O O Si Si Si O Si O O O Si O O O Si Si O O Si Si Si O Si O Si Si O O Si O Si Si O Hf O O O O O O O Hf Hf O O O Hf Hf O Hf O O O Hf Hf O Hf O O O Hf O O O O O O Hf O O O O Hf O O Hf O Hf Hf O O O O Hf O Hf O O O O O Hf O Hf Hf O Hf Hf O Hf O Hf O O O B B O Mg Mg O O Mg O O B O O Mg O O B", "tags": "100100010010101110101101110110001101111000110010000000101110111110110000222121121221112121122211111112121211212221111122122112111222221221222122111111111111111111", "positions_angstrom": [[2.444, 2.579, 10.048], [7.977, 2.748, 6.703], [0.426, 9.484, 7.285], [2.526, 9.543, 12.184], [2.584, 2.646, 5.575], [4.185, 0.449, 6.036], [9.515, 9.741, 5.098], [1.575, 5.686, 9.691], [2.039, 4.202, 7.601], [7.746, 1.691, 7.898], [10.441, 9.715, 12.003], [6.371, 1.012, 7.441], [2.522, 1.149, 9.294], [0.568, 9.525, 5.658], [8.316, 4.855, 14.341], [5.389, 5.308, 9.516], [1.474, 5.778, 11.324], [9.56, 9.828, 8.073], [6.291, 10.281, 10.155], [1.297, 8.131, 5.161], [8.481, 6.12, 10.004], [4.025, 0.62, 9.485], [8.597, 4.931, 5.461], [8.041, 8.35, 11.369], [7.492, 2.096, 9.443], [2.362, 2.786, 11.673], [0.085, 3.268, 6.073], [7.314, 6.212, 12.474], [6.013, 6.675, 10.229], [8.351, 9.051, 7.317], [9.152, 0.88, 7.903], [5.559, 10.349, 6.694], [3.825, 2.673, 12.372], [0.083, 6.145, 11.951], [2.138, 6.81, 7.337], [1.477, 0.15, 10.031], [9.58, 9.357, 9.587], [6.244, 2.038, 11.699], [1.843, 4.278, 11.933], [9.245, 4.48, 8.045], [2.243, 1.184, 7.727], [7.773, 6.522, 7.412], [7.454, 6.885, 11.008], [3.458, 8.264, 11.797], [9.147, 3.828, 6.537], [1.614, 5.299, 5.278], [5.264, 3.286, 11.996], [8.038, 7.598, 5.075], [1.598, 0.23, 5.325], [6.657, 4.666, 8.672], [1.607, 3.85, 6.083], [4.051, 5.562, 8.595], [10.165, 6.702, 6.441], [6.602, 9.758, 5.554], [7.054, 1.12, 10.667], [1.216, 6.734, 6.002], [1.474, 1.518, 12.24], [4.521, 8.122, 13.021], [4.912, 9.771, 9.478], [2.69, 1.112, 6.158], [6.88, 5.298, 13.735], [2.678, 6.857, 11.67], [9.087, 9.565, 11.107], [4.174, 8.649, 10.369], [1.335, 10.487, 11.656], [8.066, 5.465, 8.593], [5.063, 4.273, 10.725], [8.362, 0.492, 11.372], [8.619, 6.443, 6.039], [5.19, 9.317, 7.926], [2.451, 5.576, 8.349], [8.099, 9.102, 5.705], [5.574, 3.937, 21.107], [4.104, 7.438, 22.495], [2.809, 2.19, 22.87], [4.305, 5.718, 19.047], [5.251, 9.187, 22.92], [7.15, 7.441, 17.264], [9.431, 2.005, 18.679], [8.104, 3.939, 20.917], [5.917, 4.092, 13.254], [6.691, 5.687, 21.398], [1.44, 2.19, 21.395], [1.721, 2.26, 19.287], [9.733, 7.456, 17.21], [1.544, 0.496, 17.393], [1.441, 9.189, 21.392], [0.522, 5.74, 17.472], [0.002, 2.187, 22.921], [2.972, 0.432, 18.862], [6.996, 5.68, 19.252], [2.81, 9.192, 22.867], [2.808, 5.693, 22.868], [4.104, 0.437, 22.497], [8.426, 3.948, 18.803], [4.634, 4.062, 17.186], [3.185, 3.941, 18.753], [7.165, 4.121, 17.184], [1.76, 5.693, 19.188], [9.789, 4.059, 17.186], [5.823, 2.396, 17.27], [2.854, 7.439, 20.91], [4.205, 2.034, 18.595], [5.249, 5.686, 22.92], [9.927, 1.778, 15.826], [8.058, 5.69, 22.874], [6.949, 2.226, 19.13], [5.775, 5.716, 17.59], [0.324, 3.94, 21.108], [6.972, 9.117, 19.318], [0.325, 7.44, 21.107], [0.002, 9.189, 22.92], [9.355, 7.439, 22.5], [2.987, 6.474, 14.913], [5.526, 9.344, 15.669], [4.614, 7.556, 14.894], [6.225, 0.244, 17.449], [0.486, 9.154, 17.51], [4.103, 3.936, 22.498], [8.104, 0.439, 20.915], [9.465, 9.313, 18.926], [8.06, 2.191, 22.875], [8.106, 7.438, 20.916], [0.554, 2.328, 17.496], [1.805, 3.939, 17.294], [6.692, 2.189, 21.4], [1.681, 9.168, 19.287], [9.542, 5.693, 19.025], [4.105, 9.291, 18.682], [2.854, 0.439, 20.911], [5.576, 0.439, 21.108], [9.357, 0.437, 22.499], [0.325, 0.439, 21.104], [1.439, 5.69, 21.394], [3.13, 7.454, 18.767], [5.251, 2.188, 22.925], [6.692, 9.188, 21.397], [8.025, 0.329, 18.756], [5.578, 7.438, 21.107], [9.354, 3.938, 22.502], [8.06, 9.191, 22.873], [8.435, 7.442, 18.857], [2.852, 3.939, 20.913], [0.001, 5.689, 22.922], [0.329, 9.347, 15.52], [0.075, 8.389, 14.607], [1.646, 6.623, 14.807], [1.16, 7.692, 14.076], [8.384, 8.397, 15.964], [8.62, 3.554, 15.688], [1.747, 7.516, 17.32], [6.052, 6.168, 14.883], [5.735, 8.814, 17.752], [0.693, 5.779, 15.35], [4.945, 1.254, 15.802], [8.757, 1.124, 16.116], [9.3, 7.949, 14.338], [8.733, 10.373, 16.738], [9.781, 6.131, 13.658], [7.616, 1.874, 16.006], [4.527, 7.272, 17.074], [5.553, 0.123, 16.165]]}, "structure_after_r2SCAN": {"cell_angstrom": [10.5, 10.5, 28.0], "elements": "O O O O O O O O O Si O O Si Si O Si Si Si O O O O O O O Si O O O O O Si O O O O O O O O O O Si Si Si O Si O O O Si O O O Si Si O O Si Si Si O Si O Si Si O O Si O Si Si O Hf O O O O O O O Hf Hf O O O Hf Hf O Hf O O O Hf Hf O Hf O O O Hf O O O O O O Hf O O O O Hf O O Hf O Hf Hf O O O O Hf O Hf O O O O O Hf O Hf Hf O Hf Hf O Hf O Hf O O O B B O Mg Mg O O Mg O O B O O Mg O O B", "tags": "100100010010101110101101110110001101111000110010000000101110111110110000222121121221112121122211111112121211212221111122122112111222221221222122111111111111111111", "positions_angstrom": [[2.44, 2.579, 10.048], [7.977, 2.748, 6.703], [0.426, 9.484, 7.285], [2.538, 9.543, 12.177], [2.584, 2.646, 5.575], [4.185, 0.449, 6.036], [9.515, 9.741, 5.098], [1.566, 5.664, 9.678], [2.039, 4.202, 7.601], [7.746, 1.691, 7.898], [10.45, 9.711, 12.004], [6.371, 1.012, 7.441], [2.524, 1.152, 9.291], [0.568, 9.525, 5.658], [8.327, 4.802, 14.273], [5.388, 5.304, 9.509], [1.48, 5.764, 11.298], [9.56, 9.828, 8.073], [6.294, 10.277, 10.147], [1.297, 8.131, 5.161], [8.478, 6.128, 10.0], [4.029, 0.631, 9.492], [8.597, 4.931, 5.461], [8.04, 8.348, 11.386], [7.497, 2.094, 9.445], [2.362, 2.784, 11.666], [0.085, 3.268, 6.073], [7.304, 6.195, 12.449], [6.004, 6.675, 10.227], [8.351, 9.051, 7.317], [9.152, 0.88, 7.903], [5.559, 10.349, 6.694], [3.826, 2.652, 12.359], [0.082, 6.129, 11.905], [2.138, 6.81, 7.337], [1.479, 0.152, 10.032], [9.578, 9.348, 9.588], [6.252, 2.022, 11.698], [1.862, 4.282, 11.94], [9.245, 4.48, 8.045], [2.243, 1.184, 7.727], [7.773, 6.522, 7.412], [7.448, 6.891, 10.994], [3.453, 8.26, 11.755], [9.147, 3.828, 6.537], [1.614, 5.299, 5.278], [5.262, 3.264, 11.975], [8.038, 7.598, 5.075], [1.598, 0.23, 5.325], [6.657, 4.666, 8.672], [1.607, 3.85, 6.083], [4.051, 5.562, 8.595], [10.165, 6.702, 6.441], [6.602, 9.758, 5.554], [7.061, 1.111, 10.659], [1.216, 6.734, 6.002], [1.47, 1.519, 12.244], [4.534, 8.08, 12.963], [4.912, 9.781, 9.467], [2.69, 1.112, 6.158], [6.89, 5.262, 13.689], [2.675, 6.856, 11.624], [9.094, 9.557, 11.107], [4.169, 8.648, 10.34], [1.342, 10.488, 11.652], [8.066, 5.465, 8.593], [5.067, 4.26, 10.715], [8.366, 0.483, 11.379], [8.619, 6.443, 6.039], [5.19, 9.317, 7.926], [2.451, 5.576, 8.349], [8.099, 9.102, 5.705], [5.639, 3.871, 20.975], [4.169, 7.371, 22.362], [2.874, 2.124, 22.737], [4.358, 5.654, 18.933], [5.316, 9.121, 22.788], [7.193, 7.386, 17.138], [9.483, 1.93, 18.544], [8.169, 3.872, 20.785], [5.91, 4.066, 13.241], [6.756, 5.621, 21.266], [1.505, 2.124, 21.262], [1.761, 2.194, 19.154], [9.779, 7.395, 17.09], [1.586, 0.425, 17.268], [1.506, 9.123, 21.26], [0.566, 5.665, 17.344], [0.067, 2.121, 22.789], [3.017, 0.366, 18.733], [7.048, 5.617, 19.118], [2.875, 9.126, 22.735], [2.873, 5.627, 22.736], [4.169, 0.371, 22.365], [8.47, 3.881, 18.662], [4.668, 4.005, 17.073], [3.23, 3.883, 18.619], [7.204, 4.056, 17.053], [1.815, 5.627, 19.055], [9.832, 3.984, 17.058], [5.852, 2.335, 17.15], [2.919, 7.373, 20.778], [4.244, 1.972, 18.477], [5.314, 5.62, 22.788], [9.956, 1.694, 15.702], [8.124, 5.624, 22.742], [6.997, 2.164, 19.004], [5.818, 5.656, 17.461], [0.389, 3.874, 20.976], [7.022, 9.048, 19.186], [0.39, 7.373, 20.975], [0.068, 9.123, 22.788], [9.42, 7.372, 22.368], [3.046, 6.348, 14.828], [5.49, 9.29, 15.574], [4.626, 7.498, 14.811], [6.246, 0.186, 17.332], [0.534, 9.086, 17.379], [4.168, 3.87, 22.366], [8.169, 0.373, 20.783], [9.514, 9.255, 18.802], [8.126, 2.124, 22.743], [8.171, 7.372, 20.784], [0.602, 2.251, 17.354], [1.848, 3.867, 17.164], [6.757, 2.123, 21.268], [1.731, 9.106, 19.159], [9.592, 5.622, 18.893], [4.157, 9.237, 18.582], [2.919, 0.373, 20.779], [5.641, 0.373, 20.976], [9.422, 0.371, 22.366], [0.39, 0.373, 20.972], [1.504, 5.624, 21.262], [3.18, 7.391, 18.637], [5.316, 2.122, 22.792], [6.757, 9.122, 21.265], [8.072, 0.264, 18.621], [5.643, 7.372, 20.974], [9.419, 3.872, 22.369], [8.125, 9.125, 22.74], [8.484, 7.38, 18.725], [2.917, 3.873, 20.781], [0.066, 5.623, 22.79], [0.367, 9.304, 15.401], [0.149, 8.326, 14.494], [1.709, 6.537, 14.707], [1.269, 7.649, 14.021], [8.433, 8.325, 15.824], [8.665, 3.453, 15.558], [1.792, 7.449, 17.194], [6.083, 6.131, 14.849], [5.778, 8.762, 17.63], [0.727, 5.704, 15.232], [4.952, 1.205, 15.697], [8.784, 1.04, 15.99], [9.384, 7.854, 14.235], [8.752, 10.286, 16.612], [9.8, 6.025, 13.597], [7.646, 1.798, 15.9], [4.559, 7.22, 16.988], [5.549, 0.066, 16.056]]}, "run_times": ["melt and quench of 2 cells with the learned potential PET-MAD, 64 runs (162 atoms): 2,674 to 4,575 s each on 4 vCPUs (AMD EPYC, Intel Xeon).", "r²SCAN relaxation, 128 runs (162 atoms): 99 to 1,332 s each on 16 vCPUs (AMD EPYC, Intel Xeon).", "HSE06 single point, 4 runs (162 atoms): 365 to 832 s each on 16 vCPUs (AMD EPYC, Intel Xeon)."]}